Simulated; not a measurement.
{"formula": "Ca2Pd2Al3", "space_group": "C2/m", "property": "orbital make-up of the electronic states", "method": {"name": "r²SCAN, with Löwdin's projections of the states", "program": "our DFT code", "known_error": "In our tests on 61 crystals, our DFT code and VASP agreed within 0.05 eV on a centre and 1 point on a share nine times in ten, but another choice of orbitals often changes a share by 10 to 60% of itself, and typically moves a centre by 0.1 eV, or by 0.3 for an early metal's d and 0.7 for a metal's p."}, "notes": ["Our DFT code projects the states on free atoms' orbitals, made orthogonal by Löwdin's method, and our own script averages over energy, so counts and shares are approximate.", "A shell's centre is the mean energy of the middle 80% of its filled states, over all its element's atoms, and its marks are the means around their 10% and 90% points. Its count includes its share of the bonds, so a formally empty shell has one too.", "Energies are from the Fermi level, and states are counted down to −12 eV, or −17 for Al 3p. A shell may have gaps between its marks, so its centre is a mean and needn't be a level. Weight in a distant band can pull a mark far out, and the centre too.", "Densities of states are of both spins, and are converged to about 5%, except beside narrow peaks and in dips. Those at the Fermi level are averaged over about 0.1 eV, so beside a steep edge they take in its tail.", "The rest of the states lies in shells that aren't named, such as most elements' outer s, or in no orbital, as between the atoms. Most metals' empty p shells aren't projected on, so their neighbours' counts and shares take in part of that weight.", "The empty d shell of Ca is projected on for the shares, and not for the counts.", "The d shell of Ca is wide enough to take in part of the neighbours' states, so its weight at the Fermi level can be too high."], "structure": {"cell": {"a": 10.626, "b": 4.187, "c": 7.276, "beta": 117.9}, "sites": [["Ca", "4i", 0.3604, 0, 0.2305], ["Pd", "4i", 0.3732, 0, 0.7938], ["Al", "2a", 0, 0, 0], ["Al", "4i", 0.1512, 0, 0.4377]], "relaxed_in": "r²SCAN", "starting_structure": "a calculated one from the Alexandria database"}, "values": {"filled_shells": {"Pd 4d": {"electrons_per_atom": 9.4, "centre_eV": -3.76, "lower_mark_eV": -5.0, "upper_mark_eV": -2.6}, "Al 3p": {"electrons_per_atom": 2.5, "centre_eV": -2.73, "lower_mark_eV": -6.1, "upper_mark_eV": -0.4}}, "states_at_the_fermi_level_per_eV_per_atom": 0.36, "mean_states_per_eV_per_atom_in_ranges_from_the_fermi_level": {"−1.5 to 0 eV": 0.43, "−0.3 to 0 eV": 0.43, "0 to 0.3 eV": 0.34, "0 to 1.5 eV": 0.43}, "shares_at_the_fermi_level_percent": {"Al 3p": 47, "Ca 3d": 25, "Pd 4d": 10, "the rest": 18}, "states_at_the_fermi_level_per_eV_per_atom_of_its_element": {"Ca 3d": 0.31, "Pd 4d": 0.12, "Al 3p": 0.4}}, "ground_state": {"method": "r²SCAN", "program": "our DFT code", "energy_above_hull_meV_per_atom": 1, "magnetic_order": "none"}, "notes_on_the_results": {"notes": ["Within 1.5 eV of the Fermi level the density of states, per eV and atom and averaged over about 0.1 eV, is highest (0.55) at +1.00 eV. Within 1.5 eV of the Fermi level it is lowest (0.33) at +0.10 eV."]}, "run_times": {"this_property": ["Our DFT code, r²SCAN single point with density of states, 2 runs (7 atoms, 10×10×10 k-mesh, 18×18×18 k-mesh for the density of states): 45 to 53 s each on 16 vCPUs (AMD EPYC).", "Of these, the runs added for the analysis of the shells (methods run: r²SCAN) used 12 vCPU-minutes.", "Of these, the runs added for the analysis of the Fermi level (methods run: r²SCAN) used 14 vCPU-minutes.", "A calculation may also rest on runs that weren't added for it."]}}